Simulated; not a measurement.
{"formula": "Co2AlB2", "space_group": "Cmmm", "property": "surface energy and work function", "of": {"face": "(0 1 0)", "terminations": ["Co, with B at 0.68 Å beneath it as cut", "Al, with Co at 1.64 Å beneath it as cut"]}, "method": {"name": "r²SCAN on a slab", "program": "dft", "known_error": "In our r²SCAN tests on four faces of Fe and Ni, work functions were 0.25 to 1.0 eV too low, and Fe's mean surface energy matched measurement; other magnets' are untested."}, "notes": ["The slab was started in the crystal's magnetic order, and no other was tried at the face.", "The surface stress is rough: in our test on one face of a metal, it went from 0.8 to 1.9 N/m with the mesh and the thickness.", "The moments are sizes, for each element's outermost atoms, however deep those lie. Each is within a sphere whose radius is about 0.4 of its atom's shortest bond, so a change in that bond at the face changes the value by that alone.", "The cut breaks 50.8 Co–Al (2.58 Å) and 12.7 Al–B (2.32 Å) bonds per nm², for the two new faces together.", "The slab's two sides differ, so its energy and stress are their means, and any pair of numbers is in the order of the terminations.", "The slab is bare and stoichiometric. A learned potential (PET-OMat) chose its cut and starting positions, from which r²SCAN relaxed it, with its middle held. A reconstruction may have been missed, and no other thickness was tried.", "The remaining notes are on the crystal's structure and ground state.", "r²SCAN puts the magnetic metals Cr, Fe and Co too low in energy beside many of their compounds, so one that has been made can seem unstable, most of all where that element is among its competing phases.", "r²SCAN can give a metal moments that are too large, or that the real one lacks, and can choose the wrong order."], "caution": "Some of these results are doubtful; see the notes after them.", "structure": {"cell": {"a": 2.952, "b": 11.223, "c": 2.669}, "sites": [["Co", "4i", 0, 0.1459, 0], ["Al", "2c", 0.5, 0, 0.5], ["B", "4j", 0, 0.2932, 0.5]], "relaxed_in": "r²SCAN", "starting_structure": "a calculated one from the Open Quantum Materials Database", "slab": {"atoms": 20, "thickness_A": 11.2, "surface_cell": {"a": 2.67, "b": 5.9, "gamma": 90.0}}}, "values": {"mean_surface_energy_J_per_m2": 2.07, "work_function_eV": [4.72, 4.64], "mean_tensile_surface_stress_averaged_over_directions_N_per_m": 1.0, "outer_atoms_move_out_from_slab_middle_A": [{"Co": -0.12}, {"Al": 0.02}], "moment_within_spheres_of_topmost_atoms_μB": [{"Co": 1.06}, {"Co": 0.58}], "their_moment_within_spheres_in_the_crystal_μB": [{"Co": 0.54}, {"Co": 0.54}]}, "ground_state": {"method": "r²SCAN", "program": "dft", "energy_above_hull_meV_per_atom": 69, "magnetic_order": "antiferromagnetic"}, "notes_on_the_results": {"notes": ["Those differ slightly, which adds to the error of any difference between the runs, and can by itself fail a check.", "Another cut of this face gives 2.08 J/m²."]}, "run_times": {"this_property": ["The learned potential PET-OMat, first guess at the structure, which DFT may not use (10 atoms): 11 s on 4 vCPUs (AMD EPYC).", "The learned potential PET-OMat, screening and relaxations of candidate slabs, 3 runs (at most 96 atoms): from 40 s (1 face) to 2.9 min (12 faces) on 16 vCPUs, summing to 4.7 min.", "r²SCAN relaxation in a fixed cell, 4 runs (spin-polarised, cell with vacuum): from 44 s (20 atoms, 98 k-points, 4 steps) to 3.9 min (60 atoms, 30 k-points, 5 steps) on 16 vCPUs (Intel Xeon), summing to 9.3 min.", "r²SCAN single point, 7 runs (spin-polarised): from 34 s (10 atoms, 2,520 k-points) to 3.6 min (60 atoms, 72 k-points, cell with vacuum) on 16 vCPUs (Intel Xeon), summing to 10 min.", "r²SCAN single point (40 atoms, 105 k-points, spin-polarised, cell with vacuum): 16 min on 16 vCPUs (Intel Xeon).", "Together these used 11 vCPU-hours.", "These runs were for 4 cuts of its faces together."]}}